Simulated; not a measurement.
{"formula": "BaSr3Ge2", "space_group": "Pmc2_1", "property": "phonon-limited carrier mobility", "of": {"carriers": "holes"}, "method": {"name": "An attempt at the Boltzmann equation with all phonons and electron–phonon matrix elements in PBEsol at the structure given", "program": "ABINIT 10.8.3"}, "caution": "Some of these results are doubtful; see the notes after them.", "structure": {"cell": {"a": 5.222, "b": 9.624, "c": 8.385}, "sites": [["Ba", "2a", 0, 0.0761, 0], ["Sr", "2a", 0, 0.3323, 0.3713], ["Sr", "2b", 0.5, 0.1735, 0.6664], ["Sr", "2b", 0.5, 0.4254, 0.0425], ["Ge", "2a", 0, 0.3538, 0.7572], ["Ge", "2b", 0.5, 0.1524, 0.2775]], "relaxed_in": "r²SCAN", "starting_structure": "a calculated one from the Alexandria database"}, "values": {"drift_mobility_300K_cm2_per_V_s": null}, "ground_state": {"method": "r²SCAN", "program": "our DFT code", "energy_above_hull_meV_per_atom": 4, "magnetic_order": "none"}, "notes_on_the_results": {"notes": ["No value is given, since we calculate the scattering in PBEsol, in which this crystal's valence and conduction bands overlap or lie under 0.1 eV apart, or else meet once spin–orbit coupling is added.", "The remaining notes are on the crystal's structure and ground state.", "In r²SCAN, a gap as narrow as this crystal's is often half the real one, or less."], "on_the_method": {"known_error": "It leaves out defects, dopants, polarons and two-phonon scattering, and our tests, in which ten mobilities came out 0.7 to 3.2 times those measured, had no run that failed a check, as this one did."}}, "run_times": {"this_property": ["ABINIT, PBEsol search for band valleys with its ground state (12 atoms): 11 min on 32 vCPUs (Intel Xeon)."]}}